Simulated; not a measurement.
{"molecule": "WOI", "what": "The cross section and rate for the ionisation of iodooxotungsten by electrons, with its polarisability, in the gas", "formula": "IOW", "about": "Each species is calculated as one molecule in vacuum, in its lowest form found. Molecules are chosen to fill series, and some have never been made.", "series": ["The ions of MOI, in the gas", "The ions of W(O)X, in the gas", "The ions of WOₙI, in the gas", "The ions of WOIₙ, in the gas"], "method": {"structure": "The lowest form found of the neutral, a quartet, from starts that the learned potential OrbMol-v2 proposed. It was relaxed in ωB97X-D3(BJ), in PySCF.", "cross_section": "The binary-encounter-Bethe (BEB) model of Kim and Rudd (Phys. Rev. A 50, 3954), a formula with no fitted constant, on the binding and kinetic energies of Hartree–Fock orbitals from PySCF 2.15.1. Those are in def2-TZVP. The level with the largest share (93%) of the orbital that ωB97X-D3(BJ)'s ion lacks is moved to ωB97M-V's vertical ionisation energy, as is any that lies above that, and the others keep Hartree–Fock's energies, which are often too deep. The rates depend strongly on those levels, so they're rougher than the peak. It's the total over all the ions that a collision gives, but leaves out excitation followed by autoionisation. Orbitals of like energies are listed together. Atoms beyond Ne have that basis uncontracted, and SBKJC core potentials, after Huo and Kim (Chem. Phys. Lett. 319, 576). Ionisation from those cores is left out.", "on_G₀W₀'s_levels": "The same sum, on ωB97X-D3(BJ)'s orbitals in that basis, with their binding energies from PySCF's G₀W₀ (density-fitted, by analytic continuation), and with no level moved. Each estimates a band of the photoelectron spectrum, without spin–orbit coupling, though beyond about 20 eV a real band often breaks up into satellites. Levels that DFT puts deeper than 40 eV only keep DFT's energies, and are marked so. A level's make-up is Löwdin's, in the free atoms' orbitals. Each spin has levels of its own, which only roughly stand for the ion's multiplets.", "dipole_and_polarisability": "ωB97M-V without its VV10 term, in PySCF, with all electrons in x2c-TZVPPall and diffuse functions. The polarisability is the electronic part alone, from the dipole in small static fields."}, "checks_against_measurements": ["On 1 measured peak cross section of a transition metal's compound, BEB on Hartree–Fock's levels is off by 0.30 Å² (2.0%), but that is too few to judge. BEB on G₀W₀'s levels is off by 9.7%.", "The rates, and the cross sections away from the peak, aren't checked.", "On 23 measured first photoelectron bands of transition metals' compounds (mostly closed shells), G₀W₀ is off by a mean of 0.25 eV (2.6%) and at most 0.7 eV, which passes the limit of 5% that was set beforehand. Their deeper levels aren't checked.", "On 16 measured polarisabilities (of hydrides, halides, three metallocenes and OsO4), ωB97M-V is off by a mean of 0.31 Å³ (3.6%), which passes the limit of 6% that was set beforehand, as do its trends. It had no case like this one, so this counts as unchecked."], "vertical_ionisation_energy_eV": {"ωB97M-V": 8.66, "PBE0-D3(BJ)": 8.64, "r²SCAN-D4": 8.6, "B2GP-PLYP-D3(BJ)": 8.48, "CCSD(T)": 8.54}, "Hartree–Fock_orbitals_[binding_eV,kinetic_eV,electrons]": [[9.5, 27.3, 1, "moved to the ionisation energy"], [10.2, 21.9, 1], [10.6, 21.4, 1], [10.8, 13.3, 2], [11.6, 30.9, 1], [12.0, 19.5, 1], [12.2, 37.3, 1], [12.6, 27.7, 1], [13.4, 45.2, 1], [14.1, 48.3, 1], [15.5, 58.2, 2], [15.8, 58.5, 1], [16.0, 65.0, 1], [24.5, 11.2, 2], [32.9, 80.1, 1], [34.9, 84.5, 1], [52.1, 51.3, 2], [54.9, 49.2, 1], [57.5, 49.1, 3], [93.8, 36.9, 1], [96.9, 36.2, 1], [560.3, 794.6, 2]], "BEB_cross_section_Å²": {"10 eV": 0.14, "12 eV": 0.809, "15 eV": 2.55, "20 eV": 5.22, "30 eV": 8.37, "50 eV": 10.5, "70 eV": 10.7, "100 eV": 10.2, "200 eV": 7.94, "500 eV": 4.62, "1000 eV": 2.79}, "its_peak": {"eV": 66, "Å²": 10.7}, "BEB_rate_coefficient_for_Maxwellian_electrons_m³_per_s": {"kT = 2 eV": {"value": 4.4e-16, "with_the_methods'_highest_and_lowest_ionisation_energies": [4.4e-16, 4.6e-16]}, "kT = 3 eV": {"value": 3.3e-15, "with_the_methods'_highest_and_lowest_ionisation_energies": [3.3e-15, 3.4e-15]}, "kT = 5 eV": {"value": 1.9e-14, "with_the_methods'_highest_and_lowest_ionisation_energies": [1.9e-14, 1.9e-14]}, "kT = 10 eV": {"value": 8.8e-14, "with_the_methods'_highest_and_lowest_ionisation_energies": [8.8e-14, 8.8e-14]}}, "on_G₀W₀'s_levels": {"G₀W₀_levels_[binding_eV,kinetic_eV,electrons,make-up]": [[8.7, 30.1, 1, "35% W 6s, 34% W 5d"], [9.2, 36.2, 1, "65% W 5d, 32% I 5p"], [9.5, 36.4, 1, "67% W 5d"], [10.4, 14.9, 2, "92% I 5p"], [10.5, 20.8, 1, "75% I 5p"], [10.8, 22.6, 1, "61% I 5p, 36% W 5d"], [11.3, 24.3, 1, "72% I 5p"], [11.7, 23.0, 1, "64% I 5p"], [13.3, 54.1, 4, "70% O 2p, 27% W 5d"], [13.6, 58.6, 1, "64% O 2p"], [13.9, 56.0, 1, "58% O 2p, 23% W 5d"], [21.1, 11.4, 2, "92% I 5s"], [28.5, 83.5, 2, "80% O 2s"], [48.5, 50.8, 2, "100% W 5p", "DFT's"], [50.7, 49.5, 4, "97% W 5p", "DFT's"], [85.6, 37.2, 2, "98% W 5s", "DFT's"], [523.9, 793.9, 2, "100% O 1s", "DFT's"]], "BEB_cross_section_Å²": {"10 eV": 0.218, "12 eV": 1.24, "15 eV": 3.34, "20 eV": 6.3, "30 eV": 9.77, "50 eV": 12.0, "70 eV": 12.2, "100 eV": 11.5, "200 eV": 8.91, "500 eV": 5.15, "1000 eV": 3.11}, "its_peak": {"eV": 64, "Å²": 12.2}, "BEB_rate_coefficient_for_Maxwellian_electrons_m³_per_s": {"kT = 2 eV": 6e-16, "kT = 3 eV": 4.3e-15, "kT = 5 eV": 2.4e-14, "kT = 10 eV": 1e-13}, "agreement": "Its first level, at 8.73 eV, is within 1% of ωB97M-V's vertical ionisation energy without its spin–orbit shift. Its peak is 14% above that on Hartree–Fock's levels, and its rate at kT = 3 eV is 30% above theirs."}, "in_ωB97M-V": {"dipole_moment_D": 1.68, "mean_polarisability_Å³": 12.1}, "atoms_in_ωB97X-D3(BJ)_Å": "W 0.000 0.000 0.000; O 1.556 0.576 0.281; I -2.197 0.903 -1.092", "run_times": ["ωB97X-D3(BJ) relaxations of a neutral species, with its vibrations, and its single points in four functionals and with spin–orbit coupling, and its ions at that structure, its Hartree–Fock orbitals and its dipole in small fields, in PySCF (3 atoms): 788 s on 4 vCPUs (AMD EPYC).", "ωB97X-D3(BJ) single points of a neutral and its cation, with the neutral's Hartree–Fock orbitals and G0W0 levels, in PySCF (3 atoms): 24 s on 4 vCPUs (AMD EPYC)."]}